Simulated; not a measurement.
{"formula": "Sc4Ir2Pt", "space_group": "R-3m", "property": "electric field gradients and quadrupole couplings", "method": {"name": "r²SCAN", "program": "dft", "known_error": "These runs use's own PAW data, which differ from the ground state's."}, "notes": ["The gradients are for atoms at rest. Vzz is the tensor's principal value of largest size. A coupling is the size of eQVzz/h, for the isotope's tabulated quadrupole moment Q (Stone, IAEA, INDC(NDS)-0833, 2021). A site's number counts its element's sites in the structure's order.", "Spin–orbit coupling is left out, which can move the gradients at and beside Ir and Pt. In our tests it moved some heavy elements' by next to nothing, and Bi's in Bi₂Se₃ by over half.", "We haven't compared a gradient at Pt with measurement, so the known error doesn't cover it."], "caution": "Some of these results are doubtful; see the notes after them.", "values": {"sites": {"Sc1": {"Vzz_1e21_V_per_m2": -2.84, "asymmetry": 0.0, "isotope": "45Sc", "quadrupole_coupling_size_MHz": 15.1, "highest_NQR_line_MHz": 3.23}, "Sc2": {"Vzz_1e21_V_per_m2": 2.48, "asymmetry": 0.0, "isotope": "45Sc", "quadrupole_coupling_size_MHz": 13.2, "highest_NQR_line_MHz": 2.83}, "Ir": {"Vzz_1e21_V_per_m2": -1.94, "asymmetry": 0.0, "Vzz_axis": "along c (towards a neighbouring Sc)", "isotope": "191Ir", "quadrupole_coupling_size_MHz": 38.4, "highest_NQR_line_MHz": 19.2}, "Pt": {"Vzz_1e21_V_per_m2": -2.51, "asymmetry": 0.0}}}, "structure": {"cell": {"a": 4.537, "c": 22.143}, "sites": [["Sc", "6c", 0, 0, 0.1281], ["Sc", "6c", 0, 0, 0.3795], ["Ir", "6c", 0, 0, 0.2513], ["Pt", "3a", 0, 0, 0]], "relaxed_in": "r²SCAN", "starting_structure": "a calculated one from the Alexandria database"}, "ground_state": {"method": "r²SCAN", "program": "dft", "energy_above_hull_meV_per_atom": 8, "magnetic_order": "none"}, "notes_on_the_results": {"notes": ["At Ir, a coarser mesh of k-points changes the gradient by 13%.", "By Löwdin's projections in the DFT code, Ir's d orbitals hold 8.20 electrons, and dxy + dx²−y² − (dxz + dyz)/2 − dz² is +0.01, with z along the axis of Vzz. These counts move charge from anions to cations, so they compare only between sites with like neighbours, and to about 0.03 electron. A positive imbalance makes Vzz more positive, but uneven p orbitals, which aren't counted, often outweigh it.", "The gradient at Pt is what is left of large parts that cancel.", "The gradient at Ir is less sure than the known error says.", "At Sc1, Sc2 and Pt, a coarser mesh of k-points may change the gradient by up to a quarter, or by 0.04 × 10²¹ V/m² where it is small."]}, "run_times": {"this_property": ["r²SCAN single point with electric field gradients (7 atoms, 2,916 k-points): 1.8 min on 4 vCPUs (Intel Xeon).", "r²SCAN single point with electric field gradients on a coarser k-mesh as a check (7 atoms, 1,372 k-points): 53 s on 4 vCPUs (Intel Xeon).", "r²SCAN single point (7 atoms, 864 k-points): 16 s on 4 vCPUs (AMD EPYC).", "Together these used 12 vCPU-minutes."]}}